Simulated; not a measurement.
{"formula": "Ag2WO4", "space_group": "Pnnm", "property": "the optical frequencies, with the atoms that move in each", "method": {"name": "lattice dynamics at Γ, starting from the crystal as relaxed in LDA", "program": "our DFT code", "run_in": "LDA", "as_run": ["Our DFT code calculated the vibrations at Γ by perturbation theory in LDA, for the relaxed crystal."], "in_general": "The harmonic frequencies at the zone centre of the primitive cell are calculated in the ground state's own method and magnetic order, for a metal or an insulator. They leave out the longitudinal shift, anharmonicity and the rest of the zone, so they can't show that a crystal is stable. Against 15 or more crystals' measurements, r²SCAN's and HSE06's highest frequency was typically 2 or 3% off, more if soft. Our DFT code gives the force constants, or VASP the forces on displaced atoms, from which our own scripts take them. The scripts impose the crystal's symmetry and the acoustic sum rule, and find the modes."}, "notes": ["Our DFT code calculated the vibrations at Γ by perturbation theory in LDA, for the relaxed crystal."], "values": {"lowest_optical_vibration_at_Γ_in_cm⁻¹": 26, "highest_vibration_at_Γ_without_the_longitudinal_shift_in_cm⁻¹": 880}, "structure": {"cell": {"a": 6.131, "b": 9.782, "c": 11.662}, "sites": [["Ag", "2a", 0, 0, 0], ["Ag", "2c", 0, 0.5, 0], ["Ag", "4e", 0, 0, 0.2651], ["Ag", "8h", 0.0188, 0.248, 0.1362], ["W", "4f", 0, 0.5, 0.3532], ["W", "4g", 0.4788, 0.718, 0], ["O", "4g", 0.3071, 0.4051, 0], ["O", "4g", 0.3381, 0.9172, 0], ["O", "8h", 0.1595, 0.6619, 0.3869], ["O", "8h", 0.1888, 0.423, 0.2567], ["O", "8h", 0.1957, 0.1722, 0.3821]], "relaxed_in": "LDA", "starting_structure": "a calculated one from the Materials Project"}, "notes_on_the_results": {"notes": ["Optical vibrations at Γ in cm⁻¹, each with the element that has the largest share of its kinetic energy: 26 (46% W), 31 (67% Ag), 34 (68% Ag), 37 (43% Ag), 40 (88% Ag), 41 (87% Ag), 44 (54% W), 48 (97% Ag), 49 (96% Ag), 49 (98% Ag), 50 (79% Ag), 53 (64% W), 54 (62% Ag), 54 (98% Ag), 58 (73% Ag), 60 (71% Ag), 61 (54% Ag), 61 (53% W), 62 (70% Ag), 64 (49% W), 65 (73% Ag), 65 (84% Ag), 66 (69% Ag), 70 (52% W), 71 (87% Ag), 72 (82% Ag), 72 (97% Ag), 73 (57% W), 78 (71% Ag), 79 (88% Ag), 79 (77% Ag), 80 (98% Ag), 84 (95% Ag), 90 (83% Ag), 92 (81% Ag), 93 (55% Ag), 95 (57% Ag), 98 (93% Ag), 99 (92% Ag), 99 (93% Ag), 100 (97% Ag), 102 (84% Ag), 103 (93% Ag), 103 (92% Ag), 105 (67% Ag), 111 (67% Ag), 111 (54% Ag), 113 (83% Ag), 113 (89% Ag), 114 (61% Ag), 114 (65% Ag), 122 (79% W), 125 (74% W), 130 (54% W), 130 (75% Ag), 130 (76% Ag), 137 (69% O), 138 (51% W), 154 (82% O), 157 (61% Ag), 159 (62% Ag), 167 (45% W), 170 (42% Ag), 173 (56% O), 173 (56% O), 177 (93% O), 179 (90% O), 184 (67% W), 185 (69% W), 186 (78% W), 187 (80% W), 189 (36% O), 197 (43% O), 200 (86% O), 205 (82% O), 208 (65% W), 211 (58% W), 223 (86% O), 227 (94% O), 229 (80% O), 233 (84% O), 235 (83% O), 243 (97% O), 248 (74% O), 249 (87% O), 254 (78% O), 261 (89% O), 266 (63% O), 266 (94% O), 268 (64% O), 278 (97% O), 282 (86% O), 283 (98% O), 286 (88% O), 286 (93% O), 294 (93% O), 301 (97% O), 328 (87% O), 329 (90% O), 332 (93% O), 337 (91% O), 338 (97% O), 339 (90% O), 343 (93% O), 349 (94% O), 360 (91% O), 360 (92% O), 361 (91% O), 361 (99% O), 372 (92% O), 375 (88% O), 378 (99% O), 379 (93% O), 386 (97% O), 389 (93% O), 391 (94% O), 398 (88% O), 399 (93% O), 409 (77% O), 410 (82% O), 414 (94% O), 421 (85% O), 422 (83% O), 439 (97% O), 444 (97% O), 446 (92% O), 459 (95% O), 485 (98% O), 488 (99% O), 488 (99% O), 490 (99% O), 513 (99% O), 515 (99% O), 541 (95% O), 542 (95% O), 552 (96% O), 567 (96% O), 594 (94% O), 597 (94% O), 633 (96% O), 639 (94% O), 658 (95% O), 659 (96% O), 673 (96% O), 693 (95% O), 741 (92% O), 744 (92% O), 746 (92% O), 766 (91% O), 780 (91% O), 783 (92% O), 785 (92% O), 793 (91% O), 801 (92% O), 807 (92% O), 812 (91% O), 815 (91% O), 853 (98% O), 856 (98% O), 857 (98% O), 864 (97% O), 871 (97% O), 875 (97% O), 879 (97% O), 880 (97% O). In a polar crystal these are the transverse frequencies.", "Each element's frequency in cm⁻¹, if one of its atoms moved in every primitive cell, all in step, with the other atoms held, as a root mean square over sites and directions: Ag 124, W 254 and O 499. The root mean square of all the frequencies at Γ, with the three acoustic ones as zero, is 395 cm⁻¹."]}, "run_times": {"this_calculation": ["Our DFT code, LDA DFPT Γ-point phonons with their ground state, 2 runs (56 atoms): 6.9 min (32 k-points) and 31 min (144 k-points) on 16 vCPUs (AMD EPYC)."]}}